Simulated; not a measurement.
{"guest": "Rh", "face": "PtSi(011)", "about": "Rh in place of Pt, from the face inwards. That bears on whether it gathers at the face of a growing film of PtSi, or is buried in it. The face was cut from the crystal with a = 5.66, b = 3.63, c = 5.97 Å, with Si outermost.", "method": "Plane-wave PAW DFT in VASP 6.6.1, with its usual datasets at 450 eV. rev-vdW-DF2 made the structures, from the proposals of the learned potential PET-MAD. RPBE, BEEF-vdW and r²SCAN+rVV10 are single points on those, with all lengths scaled to each one's own lattice. The face is an ideal one, in a small cell with no other defect, and energies are electronic unless they say otherwise. The slab is Pt32Si32, 11.3 Å thick with its lowest 20 atoms held, in a cell of 0.79 nm² by 24.9 Å. Its k-mesh is 3×3 for structures and 4×4 shifted for energies, which are extrapolated from a Gaussian smearing of 0.2 eV, and have a dipole correction. The slab's runs have no spin, and each state was tested for a magnet from one start in rev-vdW-DF2. As the clean slab relaxed, an atom moved by 0.34 Å from the ideal cut. Against rev-vdW-DF2's, lengths are +0.7% in RPBE, +0.5% in BEEF-vdW, -0.5% in r²SCAN+rVV10. The guest is counted from solid Rh, and the atom that it replaces from solid Pt, which needn't be in equilibrium with this compound.", "search": "One Pt atom was replaced in each of 2 of its planes. At each site, PET-MAD relaxed 32 starts up to 1.5 Å off the site, and DFT the lowest one or two that stayed within 2.4 Å of it and left the other atoms on theirs. Any structure in which whole planes of the film had slid was set aside, even if lower, since these values are for the unfaulted film. The guest may be lower between the atoms, on top of the face, or where a neighbour has filled the site, none of which is sought here, and nor is any barrier.", "known_errors": ["Our check against measurements, mostly quoted ones, had only lone atoms in pure metals, with no halogen and only two on a lattice site. It added the interstitials' zero-point energies. For the deepest H's energy against the enthalpy of solution in the bulk, in 14 cases (H), rev-vdW-DF2 was off by a mean 0.11 eV (24% of their mean size), and by 21% in the changes between them, which met our mark. The first figure is 42% in RPBE, 52% in BEEF-vdW and 23% in r²SCAN+rVV10. For the face's state against the deepest, beside the enthalpy of segregation, in 15 cases (C, S, Si and H), rev-vdW-DF2 was off by a mean 0.29 eV (23% of their mean size), and by 56% in the changes between them, which missed our mark. The first figure is 25% in RPBE, 25% in BEEF-vdW and 30% in r²SCAN+rVV10. Those on a lattice site were off by 0.70 eV (50%) and 0.75 eV (79%), against measurements that we had marked beforehand as weak.", "In random samples, the differences between a case's states and tops moved by a mean 0.01 eV (1% of their mean size) and at most 0.10 eV, in 174 cases, with two more k-points each way in rev-vdW-DF2. Lone atoms' formation energies then moved by a mean 0.01 eV (1% of their mean size) and at most 0.14 eV, in 171 cases. The Bader charges' grid wasn't tested.", "Our DFT code, a second code with its own datasets, differed on the energies between states and tops by a mean 0.02 eV (1% of their mean size) and at most 0.14 eV, in 122 cases, and in r²SCAN+rVV10 by a mean 0.02 eV (1% of their mean size) and at most 0.15 eV, in 122 cases. It didn't repeat the formation energies.", "On lattice sites, a larger slab moved those differences in rev-vdW-DF2 by a mean 0.11 eV (13% of their mean size) and at most 0.53 eV, in 18 cases, and the formation energies by a mean 0.09 eV (5% of their mean size) and at most 0.59 eV, in 20 cases.", "Between the atoms, a larger slab moved those differences in rev-vdW-DF2 by a mean 0.08 eV (4% of their mean size) and at most 0.37 eV, in 9 cases, and the formation energies by a mean 0.05 eV (4% of their mean size) and at most 0.20 eV, in 9 cases.", "With three times the starts, on the same potential, 1 of 119 states and 1 of 15 tops were new or over 0.05 eV lower."], "sites": [{"site_under_the_outermost_atoms_Å": 1.0, "the_guest_lies": "in the site", "formation_energy_eV": {"rev-vdW-DF2": -0.26, "RPBE": -0.26, "BEEF-vdW": -0.3, "r²SCAN+rVV10": -0.28, "range": "0.04 eV, 15% of their mean size", "signs": "agree"}, "energy_over_that_at_4.0_Å_eV": {"rev-vdW-DF2": 0.27, "RPBE": 0.26, "BEEF-vdW": 0.26, "r²SCAN+rVV10": 0.28, "range": "0.02 eV, 7% of their mean size", "signs": "agree"}, "in_rev-vdW-DF2": {"move_off_the_site_Å": 0.03, "height_over_the_clean_face's_outermost_atoms_Å": -0.98, "nearest_neighbours_Å": {"Si": [2.31, 2.43, 2.43, 2.43, 2.46]}, "bader_charge_e": -0.83, "largest_move_of_a_film_atom_Å": 0.09, "it_and_its_neighbours_Å": "Rh 0.00 0.00 -0.98; Si -0.36 -1.02 -3.02; Si 2.22 -0.48 -1.85; Si -2.21 -0.48 -0.09; Si 0.97 -2.04 -0.08; Si 0.04 2.29 -1.86"}}, {"site_under_the_outermost_atoms_Å": 4.0, "the_guest_lies": "in the site", "formation_energy_eV": {"rev-vdW-DF2": -0.53, "RPBE": -0.51, "BEEF-vdW": -0.56, "r²SCAN+rVV10": -0.57, "range": "0.06 eV, 11% of their mean size", "signs": "agree"}, "in_rev-vdW-DF2": {"move_off_the_site_Å": 0.02, "height_over_the_clean_face's_outermost_atoms_Å": -3.96, "nearest_neighbours_Å": {"Si": [2.37, 2.39, 2.41, 2.45, 2.56, 2.75], "Pt": [2.87, 2.88]}, "bader_charge_e": -0.76, "largest_move_of_a_film_atom_Å": 0.07, "it_and_its_neighbours_Å": "Rh 0.00 0.00 -3.96; Si 0.81 0.62 -6.10; Si -0.05 2.23 -3.10; Si 2.21 -0.46 -3.11; Si 0.90 -2.01 -5.03; Si -2.27 -0.48 -5.05; Si -0.96 -1.56 -1.91; Pt -1.32 -2.54 -4.18; Pt 2.21 1.84 -4.19"}}], "run_times": ["rev-vdW-DF2 single points on a crystal at several volumes in VASP, 3 runs (1 to 8 atoms): 353 to 790 s each on 16 vCPUs (AMD EPYC, Intel Xeon).", "RPBE single points on a crystal at several volumes in VASP, 3 runs (1 to 8 atoms): 21 to 208 s each on 16 vCPUs (AMD EPYC, Intel Xeon).", "BEEF-vdW single points on a crystal at several volumes in VASP, 3 runs (1 to 8 atoms): 242 to 862 s each on 16 vCPUs (AMD EPYC, Intel Xeon).", "r²SCAN+rVV10 single points on a crystal at several volumes in VASP, 3 runs (1 to 8 atoms): 82 to 845 s each on 16 vCPUs (AMD EPYC).", "a search with the learned potential PET-MAD, 3 runs (64 atoms): 44 to 73 s each on 16 vCPUs (AMD EPYC, Intel Xeon).", "rev-vdW-DF2 relaxation of a slab in VASP, with the learned potential PET-MAD choosing the steps, 4 runs (64 atoms): 680 to 879 s each on 16 vCPUs (AMD EPYC).", "rev-vdW-DF2 single point on a slab in VASP, with Bader's charges by critic2, 3 runs (64 atoms): 338 to 518 s each on 16 vCPUs (AMD EPYC).", "RPBE, BEEF-vdW and r²SCAN+rVV10 single points on a slab in VASP, 3 runs (64 atoms): 1,331 to 3,070 s each on 16 vCPUs (AMD EPYC, Intel Xeon).", "rev-vdW-DF2 test for spin in VASP, 3 runs (64 atoms): 1,242 to 4,491 s each on 16 vCPUs (AMD EPYC, Intel Xeon)."]}